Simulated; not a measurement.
{"formula": "Cr3NiP2", "space_group": "Pmc2_1", "property": "a calculation that gave no result", "of": {"calculation": "magnetocrystalline anisotropy", "settings": {"functional": "r2SCAN", "self-consistent": false}}, "method": {"name": "magnetocrystalline anisotropy, for the crystal as relaxed in r²SCAN", "program": "dft"}, "notes": ["The remaining notes are on the crystal's structure and ground state.", "r²SCAN puts the magnetic metals Cr, Fe and Co too low in energy beside many of their compounds, so one that has been made can seem unstable, most of all where that element is among its competing phases.", "r²SCAN can give a metal moments that are too large, or that the real one lacks, and can choose the wrong order.", "r²SCAN's large moments on Cr made several metals' volumes over 5% too large in our tests."], "caution": "The crystal's structure or ground state is in some doubt; see the notes after the results.", "structure": {"cell": {"a": 3.569, "b": 6.893, "c": 5.988}, "sites": [["Cr", "2a", 0, 0.0841, 0], ["Cr", "2a", 0, 0.3046, 0.3943], ["Cr", "2b", 0.5, 0.4225, 0.0663], ["Ni", "2b", 0.5, 0.1827, 0.6792], ["P", "2a", 0, 0.3798, 0.7699], ["P", "2b", 0.5, 0.1186, 0.2937]], "relaxed_in": "r²SCAN", "starting_structure": "a guess, made by putting other elements into another crystal's structure, and relaxing or resizing it with learned potentials"}, "ground_state": {"method": "r²SCAN", "program": "dft", "energy_above_hull_meV_per_atom": 34, "magnetic_order": "ferrimagnetic", "kind_of_order_is_decided_in_this_method": false}, "notes_on_the_results": {"notes": ["The anisotropy is not settled, since the spins' response to spin–orbit coupling comes out unstable. An unstable response may be the method's fault, or the calculated collinear order may be no minimum.", "The remaining notes are on the crystal's structure and ground state.", "The magnetic order is undecided, since the lowest states are too close to rank with confidence.", "A non-collinear magnetic order, of which none was calculated, is likely to be lower.", "In its magnetic order, a distortion shifts atoms by up to 0.03 Å, which is averaged out in the structure that is given."]}, "run_times": {"this_calculation": ["r²SCAN single point with force-theorem magnetic anisotropy, stopped by an error, 3 runs (12 atoms, 256 k-points, spin-polarised): 2.1 to 3.3 min each on 16 vCPUs, summing to 8.0 min."]}}